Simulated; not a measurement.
{"formula": "NaI", "space_group": "Fm-3m", "property": "relaxed structure and ground state", "method": {"name": "PBE+D3", "program": "dft", "in_general": "The crystal is relaxed with density functional theory in a plane-wave PAW code, using PBE+D3, with spin. That is PBE, a GGA functional, with the D3(BJ) correction for dispersion forces. DFT starts from a learned potential's guess (PET-MAD or PET-OMat) where that lies near the starting structure, and from the starting structure too where the guess goes far. A few collinear magnetic orders are tried wherever a moment survives, and the relaxation keeps the starting symmetry unless such an order lowers it. All this is at 0 K, for perfectly ordered crystals, without zero-point energy, spin–orbit coupling or a Hubbard U.", "caveats": ["Spin–orbit coupling, which is left out, may narrow this gap. In our tests on 207 iodides, pooled over methods from PBE and r²SCAN to hybrids and G₀W₀, it took 0.2 eV off the gap in the median, and up to 0.5."]}, "values": {"volume_Å3_per_atom": 32.15, "density_g_per_cm3": 3.87, "formation_energy_eV_per_atom": -1.31, "band_gap_eV": 3.79, "least_direct_gap_eV": 3.79, "magnetic_order": "none"}, "structure": {"cell": {"a": 6.359}, "sites": [["Na", "4a", 0, 0, 0], ["I", "4b", 0.5, 0.5, 0.5]], "relaxed_in": "PBE+D3", "starting_structure": "a measured one from the Crystallography Open Database", "before_relaxation": {"space_group": "Fm-3m", "cell": {"a": 6.473}, "sites": [["Na", "4a", 0, 0, 0], ["I", "4b", 0.5, 0.5, 0.5]]}}, "measured": ["Measured at an unlisted temperature: a = 6.473 Å (Wyckoff, Crystal Structures, volume 1, 1963; COD 9008681). The relaxed volume is 5.2% smaller."], "notes_on_the_results": {"notes": ["Relaxed NaI: space group Fm-3m, 2 atoms in the primitive cell, 32.15 Å³ per atom, 3.87 g/cm³", "Neighbours: Na has 6 I at 3.18 Å [NaI₆ octahedron]. I has 6 Na at 3.18 Å.", "Formation energy: −1.310 eV per atom, from bcc Na (space group Im-3m) and solid I₂ (space group Cmce).", "Magnetism: no moments survive from a start with parallel spins.", "Band gap (PBE+D3): 3.79 eV, direct, at Γ. Spin–orbit coupling, which is left out, may narrow this gap. In our tests on 207 iodides, pooled over methods from PBE and r²SCAN to hybrids and G₀W₀, it took 0.2 eV off the gap in the median, and up to 0.5."]}, "run_times": {"this_calculation": ["PBE+D3 single point, 2 runs (2 atoms): 1 s (9×9×9 k-mesh) and 2 s (5×5×5 k-mesh, spin-polarised) on 4 vCPUs (Intel Xeon).", "PBE+D3 relaxation (2 atoms, 5×5×5 k-mesh, 4 steps): 2 s on 4 vCPUs (Intel Xeon).", "PBE+D3 single point with band energies, 2 runs (2 atoms, 5×5×5 k-mesh): 1 s (bands at 47 k-points) and 1 s (bands at 2 k-points) on 4 vCPUs (Intel Xeon).", "s-dftd3, D3 dispersion energies at several volumes (2 atoms): 1 s on 4 vCPUs (AMD EPYC).", "Together these used 32 vCPU-seconds."]}}